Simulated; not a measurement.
{"formula": "Cs2NiSb2", "space_group": "Cmcm", "property": "Bader charges", "method": {"name": "r²SCAN+rVV10, with Bader's analysis of the density", "program": "our DFT code", "known_error": "In our tests on over 100 crystals, our DFT code's and VASP's mean charges of an element differed by 0.01 e in the median, and by about 0.3 e at most, in perchlorates, where our DFT code's match a calculation with all the electrons."}, "notes": ["Sites are numbered by element in the order of the structure's list, and are given only where an element's atoms differ by 0.05 e or more.", "A Bader charge is not an oxidation state: in a salt it's usually smaller, and in an alloy it also counts how the atoms share the space.", "Our own script averages the atoms' charges, and gives any maximum of the density on a bond between two like atoms of a non-metal or metalloid to those atoms.", "The values leave out spin–orbit coupling.", "The remaining notes are on the crystal's structure and ground state.", "Without spin–orbit coupling, a narrow gap in r²SCAN+rVV10 of a compound of Sb, Te, Hg or Tl can be too wide as well as too narrow."], "structure": {"cell": {"a": 7.643, "b": 14.524, "c": 6.573}, "sites": [["Cs", "4c", 0, 0.1998, 0.25], ["Cs", "4c", 0, 0.613, 0.25], ["Ni", "4a", 0, 0, 0], ["Sb", "8g", 0.1823, 0.9094, 0.25]], "relaxed_in": "r²SCAN+rVV10", "starting_structure": "a calculated one, made by putting other elements into a structure from the Materials Project or the Crystallography Open Database and relaxing it with the learned potential PET-OMat"}, "values": {"mean_charges_e": {"Cs": 0.7, "Ni": -0.22, "Sb": -0.59}, "charges_of_unlike_sites_e": {"Cs1": 0.67, "Cs2": 0.73}, "mean_basin_volumes_Å3": {"Cs": 39.2, "Ni": 17.2, "Sb": 43.4}}, "ground_state": {"method": "r²SCAN+rVV10", "program": "our DFT code", "energy_above_hull_meV_per_atom": 28, "magnetic_order": "none"}, "run_times": {"this_property": ["Our DFT code, r²SCAN+rVV10 single point with Bader charges (10 atoms, 120 k-points): 57 s on 4 vCPUs (Intel Xeon)."]}}